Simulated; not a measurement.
{"formula": "MnGa2Se4", "space_group": "P-42m", "property": "band gap", "method": {"name": "HSE06, without phonons or spin–orbit coupling", "program": "dft", "known_error": "In our tests on eight chalcogenides of divalent manganese, HSE06 missed the measured gap by 0.3 eV on average, and was about 1 eV too narrow in the one oxide."}, "notes": ["Whether the gap is direct is judged in the zone of the magnetic cell, which is twice as large as the crystal's primitive cell and folds its bands.", "The remaining notes are on the crystal's structure and ground state.", "r²SCAN+rVV10 can choose the wrong magnetic order, or give one to a crystal that really has none."], "caution": "The crystal's structure or ground state is in some doubt; see the notes after the results.", "structure": {"cell": {"a": 5.443, "c": 5.796}, "sites": [["Mn", "1a", 0, 0, 0], ["Ga", "2f", 0.5, 0, 0.5], ["Se", "4n", 0.2687, 0.2687, 0.2469]], "relaxed_in": "r²SCAN+rVV10", "starting_structure": "a calculated one from the Alexandria database"}, "values": {"band_gap_eV": 1.84, "gap_type": "indirect", "least_direct_gap_eV": 1.89}, "measured": ["Measured on MnGa2Se4 (defective chalcopyrite, I-4): band gap 2.67 eV (single crystal, 0 K, temperature-dependent optical absorption).", "Measured on MnGa2Se4 (I-4): band gap 2.5 eV (single crystal, 298 K, optical absorption edge)."], "ground_state": {"method": "r²SCAN+rVV10", "program": "dft", "energy_above_hull_meV_per_atom": 11, "band_gap_eV": 1.17, "magnetic_order": "antiferromagnetic"}, "notes_on_the_results": {"notes": ["The remaining notes are on the crystal's structure and ground state.", "The crystal lies 11 meV per atom above another structure of this formula, a measured one (COD 7222755) in space group I-4."]}, "run_times": {"this_property": ["HSE06 single point with band energies (14 atoms, 36 k-points, bands at 2 k-points, spin-polarised): 46 s on 16 vCPUs (AMD EPYC)."]}}